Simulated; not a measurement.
{"formula": "Tl2MnScO6", "space_group": "P1", "property": "Bader charges", "method": {"name": "r²SCAN, with Bader's analysis of the density", "program": "our DFT code", "known_error": "In our tests on over 100 crystals, our DFT code's and VASP's mean charges of an element differed by 0.01 e in the median, and by about 0.3 e at most, in perchlorates, where our DFT code's match a calculation with all the electrons."}, "notes": ["A Bader charge is not an oxidation state: in a salt it's usually smaller, and in an alloy it also counts how the atoms share the space.", "Our own script averages the atoms' charges, and gives any maximum of the density on a bond between two like atoms of a non-metal or metalloid to those atoms.", "The values leave out spin–orbit coupling.", "The remaining notes are on the crystal's structure and ground state.", "r²SCAN can choose the wrong magnetic order, or give one to a crystal that really has none."], "caution": "The crystal's structure or ground state is in some doubt; see the notes after the results.", "values": {"mean_charges_e": {"Tl": 1.57, "Mn": 1.84, "Sc": 2.11, "O": -1.18}, "mean_basin_volumes_Å3": {"Tl": 16.1, "Mn": 8.0, "Sc": 8.3, "O": 12.5}}, "structure": {"cell": {"a": 5.365, "b": 5.503, "c": 5.568, "alpha": 61.94, "beta": 89.96, "gamma": 62.24}, "sites": [["Tl", "1a", 0, 0, 0], ["Tl", "1a", 0.4865, 1.0001, 0.5092], ["Mn", "1a", 0.267, 0.4589, 0.829], ["Sc", "1a", 0.7603, 0.4632, 0.3209], ["O", "1a", 0.0581, 0.3157, 0.1003], ["O", "1a", 0.1404, 0.317, 0.622], ["O", "1a", 0.4008, 0.5574, 0.075], ["O", "1a", 0.5049, 0.5607, 0.5955], ["O", "1a", 0.6484, 0.9385, 0.1277], ["O", "1a", 0.89, 0.9707, 0.6086]], "relaxed_in": "r²SCAN", "starting_structure": "a calculated one from the Alexandria database"}, "ground_state": {"method": "r²SCAN", "program": "our DFT code", "energy_above_hull_meV_per_atom": 105, "magnetic_order": "antiferromagnetic"}, "notes_on_the_results": {"notes": ["The remaining notes are on the crystal's structure and ground state.", "Without a U, the gap in r²SCAN of a compound with moments on an open d shell can be several times too narrow."]}, "run_times": {"this_property": ["Our DFT code, r²SCAN single point with Bader charges (20 atoms, 405 k-points, spin-polarised): 2.0 min on 16 vCPUs (AMD EPYC)."]}}